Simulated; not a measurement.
{"material": "amorphous SiO₂/largely crystalline HfO₂ with an oxide layer of 75% Ge and 25% Th", "family": "dipole layers between amorphous silica and largely crystalline hafnia", "design": {"dopant": "Ge", "codopant": "Th", "share": 25}, "added_cations_1e14_per_cm2": {"Ge": 5.44, "Th": 1.81}, "method": "Learned potentials made this structure. NEP89 quenched the two films, and PET-MAD relaxed them, and then, with every mass set to 25 u, melted the middle of the stack at 5000 K, held it at 3200 K for 4.5 ps, cooled it to 1400 K in 9 ps and then to 100 K, and relaxed it. r²SCAN at 500 eV (PAW, Γ point, dipole correction) then relaxed it for up to 12 steps, towards 0.12 eV/Å. Atoms tagged 0 stayed where the potentials put them, and those tagged 2 moved as one body. The undoped stacks' and crystalline oxides' values were calculated beforehand in the DFT code, with the same PAW files. A threshold shift is the vacuum step of a blank, which is the same stack with a layer of HfO₂, less this stack's.", "check_against_measurements": "This method missed its check: for six elements, differences between mean shifts were 0.32 V off, where 0.25 was allowed and predicting no change gives 0.44. That supports a large change's direction, and not its size. The other quantities are unchecked. No measured shift was compared for Ge. No measured shift was compared for Th.", "limits": "There is no silicon channel, gate metal or fixed charge, and the layer was put at the interface by hand. The potentials have no explicit long-range electrostatics. PET-MAD's energies favour large dipoles more than r²SCAN's do, so it probably exaggerates differences between layers. The slab's free faces can set its gap. The melt's height is fixed by an assumed volume for each oxide, which the added thickness mostly repeats.", "note": "This is one small glass. Its step scatters from glass to glass by 0.6 to 1.2 V, depending on the layer, so only the mean of many is a prediction. A state's shares are as the DFT code divides it among the atoms, and another division would give other shares.", "zero_of_the_shifts": "The blank only adds HfO₂ to HfO₂, which should shift nothing, yet its vacuum step lies 0.26 ± 0.05 V from that of the stack with no layer, for an unknown cause. So the zero of these shifts is unsure by about that much, and those from the blank were mostly more negative than the measured ones. This layer's mean shift is negative from the blank and positive from the stack with no layer, so the calculation doesn't show which way it moves a threshold.", "threshold_shift_of_all_cells_V": {"mean": -0.106, "standard_error": 0.07, "cells": 124, "mean_from_the_stack_with_no_layer": 0.166}, "r2SCAN": {"vacuum_step_hafnia_less_silica_eV": -0.395, "slab_gap_eV": 3.639, "highest_filled_state_shares": {"Si": 0.0, "O": 0.94, "Hf": 0.06, "Ge": 0.0, "Th": 0.0}, "lowest_empty_state_shares": {"Si": 0.06, "O": 0.6, "Hf": 0.06, "Ge": 0.27, "Th": 0.01}, "threshold_shift_V": -1.023, "largest_force_left_eV_per_angstrom": 0.054, "dopants": {"Ge": {"effective_coordination_number": 3.79, "oxygen_bond_angstrom": 1.748, "share_of_its_oxygens_on_Si": 0.33, "share_of_its_oxygens_on_Hf": 0.57}, "Th": {"effective_coordination_number": 5.95, "oxygen_bond_angstrom": 2.358, "share_of_its_oxygens_on_Si": 0.17, "share_of_its_oxygens_on_Hf": 0.83}}, "Si_O_Si_bridges": 40, "oxygens_on_one_Si": 16, "O_O_bonds": 0}, "structure_from_the_learned_potentials": {"cell_angstrom": [10.5, 10.5, 29.0], "elements": "Si O O Si Si Si Si O O Si Si O Si O O O O O O Si O O Si O O O O Si O Si O Si O O O O O O Si O O O Si O Si O Si Si O Si O Si Si O O Si O O O O O O O Si O Si O O O O O O O O O Hf Hf Hf O O O Hf O Hf O Hf O Hf Hf Hf O O O Hf O O Hf Hf O O Hf Hf O O O Hf O O Hf O O Hf O O O O O Hf Hf O O Hf O O Hf O O Hf Hf O O O O O O O O O O O Hf O O O O Ge Ge Th O Ge O Ge O O O O O O Th O O O O O O O Ge Ge", "tags": "000110000011010101110110011001011111011101001111100011011110010010101010121212222212222122112112112121211122111211212122112212222111211211211122111111111111111111111111", "positions_angstrom": [[0.76, 0.581, 5.755], [4.452, 4.374, 7.921], [8.65, 3.185, 6.644], [3.355, 3.854, 13.281], [9.881, 4.186, 10.448], [4.683, 7.5, 6.454], [5.706, 1.906, 5.848], [0.191, 9.733, 6.462], [2.17, 0.05, 5.103], [8.631, 1.666, 6.055], [6.443, 5.882, 10.232], [1.911, 4.405, 12.932], [9.533, 9.768, 7.604], [10.245, 5.696, 13.804], [4.379, 6.017, 5.842], [9.896, 5.644, 11.172], [1.183, 1.844, 6.68], [1.754, 1.153, 9.702], [0.752, 3.381, 10.668], [7.367, 3.352, 11.539], [5.341, 3.475, 5.583], [4.2, 8.162, 10.431], [6.078, 5.437, 13.084], [3.704, 10.429, 7.358], [3.813, 7.754, 7.81], [10.223, 10.02, 9.036], [8.71, 7.514, 12.692], [9.352, 4.511, 7.248], [2.787, 3.875, 5.944], [10.019, 6.613, 12.504], [4.206, 8.718, 5.464], [9.828, 6.525, 16.606], [6.645, 9.061, 11.445], [4.537, 6.467, 17.942], [8.912, 3.112, 11.231], [6.368, 2.085, 11.378], [7.197, 1.58, 5.305], [6.431, 6.405, 11.784], [3.693, 4.888, 9.307], [7.045, 4.397, 10.321], [8.646, 0.603, 7.298], [4.9, 5.692, 9.972], [1.56, 3.396, 6.892], [2.054, 3.38, 8.437], [3.136, 7.713, 9.265], [7.094, 6.588, 18.254], [0.854, 9.27, 12.766], [1.979, 2.752, 9.896], [2.01, 8.883, 9.33], [7.62, 7.162, 7.603], [9.89, 1.242, 5.062], [4.726, 0.668, 8.388], [5.277, 9.34, 10.708], [3.28, 3.708, 10.416], [8.622, 8.436, 7.6], [1.116, 10.149, 9.828], [7.163, 6.82, 9.143], [4.196, 1.624, 9.607], [4.572, 4.893, 13.036], [9.582, 4.357, 8.844], [0.354, 4.46, 6.613], [0.863, 10.073, 11.388], [4.675, 0.869, 5.128], [4.265, 4.461, 6.297], [4.457, 10.487, 11.744], [3.661, 10.243, 5.732], [2.599, 6.147, 9.325], [8.454, 5.859, 7.019], [10.089, 9.854, 13.559], [5.608, 1.663, 7.465], [6.53, 6.411, 14.239], [6.298, 7.531, 6.716], [10.264, 8.474, 20.3], [6.614, 1.548, 23.936], [7.71, 8.541, 20.101], [5.176, 1.547, 22.41], [6.293, 4.635, 18.537], [10.431, 5.042, 22.406], [6.288, 10.296, 22.123], [9.058, 5.041, 23.874], [3.762, 6.802, 21.931], [10.426, 1.547, 22.407], [0.772, 7.682, 12.442], [5.173, 8.548, 22.416], [3.76, 10.3, 21.928], [7.761, 10.296, 23.508], [9.02, 3.287, 21.923], [8.518, 6.736, 19.844], [7.764, 6.795, 23.508], [7.764, 3.292, 23.506], [10.317, 9.856, 18.203], [2.481, 5.075, 19.988], [3.802, 8.552, 23.888], [0.954, 5.07, 18.674], [9.772, 8.073, 16.038], [9.014, 6.797, 21.923], [1.116, 1.649, 18.521], [8.64, 10.258, 19.838], [1.362, 8.547, 23.935], [10.212, 5.119, 20.263], [2.511, 6.797, 23.512], [8.797, 3.1, 19.753], [6.297, 3.295, 22.115], [10.213, 1.373, 20.168], [7.785, 9.866, 17.603], [3.623, 3.328, 19.826], [1.047, 3.295, 22.115], [6.619, 5.043, 23.936], [0.979, 4.538, 14.763], [4.479, 0.205, 14.932], [6.084, 5.006, 16.443], [2.513, 3.295, 23.509], [10.232, 3.229, 15.308], [2.142, 9.901, 19.172], [1.04, 6.797, 22.122], [4.598, 8.557, 20.192], [1.038, 10.298, 22.122], [6.129, 10.274, 16.376], [2.509, 10.298, 23.512], [9.054, 8.547, 23.878], [2.048, 1.087, 16.886], [4.011, 10.484, 19.734], [3.804, 1.547, 23.884], [3.769, 3.293, 21.927], [3.77, 6.732, 19.745], [6.289, 6.798, 22.124], [1.367, 5.044, 23.935], [10.425, 8.548, 22.408], [5.18, 5.044, 22.411], [4.848, 3.237, 18.24], [7.064, 4.118, 12.981], [9.849, 6.684, 18.247], [9.01, 10.298, 21.921], [4.996, 5.065, 20.232], [4.96, 1.622, 20.363], [6.614, 8.546, 23.938], [8.303, 1.92, 13.736], [7.682, 1.431, 19.82], [1.361, 1.55, 23.937], [1.876, 7.19, 18.837], [6.946, 8.179, 13.256], [7.758, 3.412, 17.942], [3.808, 5.046, 23.88], [9.054, 1.542, 23.881], [4.86, 8.36, 13.342], [9.3, 9.591, 16.761], [8.856, 0.395, 14.196], [3.869, 2.144, 16.466], [3.768, 2.374, 12.647], [5.944, 6.738, 16.851], [5.901, 8.254, 16.092], [3.946, 9.754, 13.595], [2.263, 3.436, 18.098], [6.324, 1.75, 16.024], [7.475, 9.768, 14.497], [9.504, 0.556, 15.858], [4.791, 0.143, 17.822], [8.7, 5.577, 16.058], [8.018, 3.454, 15.598], [2.536, 1.639, 19.89], [5.537, 10.051, 9.254], [10.335, 3.287, 18.408], [7.666, 4.862, 20.068], [3.099, 3.642, 14.911], [0.812, 5.752, 16.497], [2.224, 9.639, 13.571], [0.981, 8.664, 19.079], [4.675, 1.742, 11.302]]}, "structure_after_r2SCAN": {"cell_angstrom": [10.5, 10.5, 29.0], "elements": "Si O O Si Si Si Si O O Si Si O Si O O O O O O Si O O Si O O O O Si O Si O Si O O O O O O Si O O O Si O Si O Si Si O Si O Si Si O O Si O O O O O O O Si O Si O O O O O O O O O Hf Hf Hf O O O Hf O Hf O Hf O Hf Hf Hf O O O Hf O O Hf Hf O O Hf Hf O O O Hf O O Hf O O Hf O O O O O Hf Hf O O Hf O O Hf O O Hf Hf O O O O O O O O O O O Hf O O O O Ge Ge Th O Ge O Ge O O O O O O Th O O O O O O O Ge Ge", "tags": "000110000011010101110110011001011111011101001111100011011110010010101010121212222212222122112112112121211122111211212122112212222111211211211122111111111111111111111111", "positions_angstrom": [[0.76, 0.581, 5.755], [4.452, 4.374, 7.921], [8.65, 3.185, 6.644], [3.445, 3.671, 13.298], [9.929, 4.065, 10.414], [4.683, 7.5, 6.454], [5.706, 1.906, 5.848], [0.191, 9.733, 6.462], [2.17, 0.05, 5.103], [8.631, 1.666, 6.055], [6.426, 5.745, 10.182], [2.016, 4.189, 12.869], [9.533, 9.768, 7.604], [10.422, 5.586, 13.774], [4.379, 6.017, 5.842], [9.97, 5.492, 11.156], [1.183, 1.844, 6.68], [1.804, 1.08, 9.572], [0.758, 3.199, 10.631], [7.364, 3.188, 11.425], [5.341, 3.475, 5.583], [4.093, 8.136, 10.405], [6.168, 5.23, 13.075], [3.704, 10.429, 7.358], [3.813, 7.754, 7.81], [10.193, 10.02, 9.056], [8.796, 7.332, 12.625], [9.352, 4.511, 7.248], [2.787, 3.875, 5.944], [10.13, 6.464, 12.467], [4.206, 8.718, 5.464], [10.026, 6.15, 16.583], [6.647, 8.823, 11.318], [4.798, 5.938, 17.962], [8.908, 3.003, 11.119], [6.469, 1.844, 11.31], [7.197, 1.58, 5.305], [6.501, 6.188, 11.755], [3.669, 4.861, 9.308], [6.908, 4.205, 10.224], [8.646, 0.603, 7.298], [4.865, 5.708, 9.955], [1.56, 3.396, 6.892], [2.054, 3.38, 8.437], [3.071, 7.662, 9.223], [7.341, 6.187, 18.17], [0.955, 9.109, 12.667], [2.037, 2.671, 9.864], [1.918, 8.797, 9.192], [7.62, 7.162, 7.603], [9.89, 1.242, 5.062], [4.726, 0.668, 8.388], [5.273, 9.211, 10.646], [3.284, 3.675, 10.398], [8.622, 8.436, 7.6], [1.139, 10.101, 9.772], [7.165, 6.711, 9.117], [4.214, 1.578, 9.646], [4.65, 4.728, 13.091], [9.582, 4.357, 8.844], [0.354, 4.46, 6.613], [1.1, 10.015, 11.355], [4.675, 0.869, 5.128], [4.265, 4.461, 6.297], [4.529, 10.315, 11.751], [3.661, 10.243, 5.732], [2.556, 6.097, 9.274], [8.454, 5.859, 7.019], [10.138, 9.646, 13.389], [5.608, 1.663, 7.465], [6.67, 6.213, 14.201], [6.298, 7.531, 6.716], [10.504, 8.051, 20.262], [6.861, 1.102, 23.902], [7.937, 8.117, 20.061], [5.423, 1.101, 22.376], [6.49, 4.261, 18.526], [10.679, 4.596, 22.372], [6.536, 9.85, 22.09], [9.306, 4.595, 23.84], [4.01, 6.356, 21.897], [10.673, 1.1, 22.373], [0.848, 7.549, 12.259], [5.421, 8.102, 22.382], [4.008, 9.854, 21.894], [8.009, 9.849, 23.474], [9.268, 2.84, 21.889], [8.742, 6.323, 19.816], [8.011, 6.348, 23.475], [8.012, 2.845, 23.472], [10.484, 9.431, 18.148], [2.696, 4.64, 19.973], [4.05, 8.106, 23.854], [1.186, 4.636, 18.64], [9.944, 7.69, 15.987], [9.261, 6.35, 21.89], [1.347, 1.213, 18.494], [8.883, 9.834, 19.824], [1.609, 8.101, 23.901], [10.437, 4.682, 20.214], [2.759, 6.35, 23.479], [9.022, 2.686, 19.706], [6.544, 2.849, 22.081], [10.448, 0.939, 20.134], [7.935, 9.458, 17.532], [3.859, 2.889, 19.805], [1.295, 2.848, 22.081], [6.867, 4.597, 23.902], [1.045, 4.26, 14.68], [4.59, -0.104, 14.911], [6.29, 4.612, 16.356], [2.76, 2.848, 23.476], [10.337, 2.894, 15.12], [2.317, 9.496, 19.084], [1.288, 6.35, 22.088], [4.787, 8.122, 20.144], [1.286, 9.851, 22.088], [6.257, 9.893, 16.377], [2.756, 9.852, 23.478], [9.302, 8.1, 23.845], [2.246, 0.719, 16.826], [4.196, 10.056, 19.705], [4.052, 1.101, 23.851], [4.017, 2.847, 21.893], [3.973, 6.294, 19.734], [6.536, 6.351, 22.091], [1.615, 4.598, 23.902], [10.673, 8.101, 22.374], [5.428, 4.598, 22.378], [5.077, 2.845, 18.214], [7.102, 3.893, 12.894], [10.077, 6.318, 18.222], [9.258, 9.851, 21.888], [5.223, 4.63, 20.221], [5.184, 1.173, 20.325], [6.862, 8.1, 23.904], [8.325, 1.603, 13.724], [7.929, 1.008, 19.777], [1.609, 1.104, 23.903], [2.111, 6.769, 18.803], [7.017, 7.954, 13.136], [7.956, 3.017, 17.917], [4.055, 4.599, 23.846], [9.302, 1.095, 23.847], [4.922, 8.088, 13.286], [9.457, 9.199, 16.709], [8.925, 0.095, 14.167], [4.047, 1.829, 16.425], [3.896, 2.218, 12.644], [6.136, 6.337, 16.813], [5.916, 7.889, 16.153], [4.004, 9.462, 13.598], [2.493, 3.006, 18.099], [6.432, 1.382, 16.013], [7.556, 9.446, 14.458], [9.642, 0.169, 15.804], [4.922, -0.196, 17.788], [8.919, 5.184, 16.027], [8.129, 3.07, 15.61], [2.765, 1.203, 19.87], [5.52, 10.005, 9.227], [10.556, 2.853, 18.356], [7.877, 4.456, 20.039], [3.151, 3.402, 14.903], [1.011, 5.374, 16.469], [2.284, 9.39, 13.573], [1.177, 8.233, 18.994], [4.772, 1.542, 11.325]]}, "run_times": ["melt and quench of 2 cells with the learned potential PET-MAD, 64 runs (168 atoms): 2,076 to 5,942 s each on 4 vCPUs (AMD EPYC, Intel Xeon).", "r²SCAN relaxation, 127 runs (168 atoms): 163 to 1,431 s each on 16 vCPUs (AMD EPYC, Intel Xeon).", "HSE06 single point, 4 runs (168 atoms): 518 to 877 s each on 16 vCPUs (AMD EPYC, Intel Xeon)."]}